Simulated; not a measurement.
{"formula": "CaW2O(PO4)2", "space_group": "Pnma", "property": "magnetic ground state among collinear orders", "method": {"name": "r²SCAN+U (U = 3 eV on W)", "program": "dft", "known_error": "On oxides and halides with a U in our tests, it told rightly whether a magnet has a net moment or is an antiferromagnet in 158 of 184, missed measured ordered moments by 0.3 μB on average, and gave an order to 10 of 11 that really have none. Its competing phases and elements may have used any of our builds. Put on one zero, their energies agreed within 0.13 meV per atom in nine of ten, but about one magnetic run in fifty ended in another state."}, "notes": ["The moments are spins alone, and a site's is that within a sphere whose radius is about 0.4 of its atom's shortest bond. That holds only a third to three quarters of a 4d or 5d ion's spin.", "A label such as W1 counts that element's sites, in the structure's order.", "The values with spin–orbit coupling rest on a further run, with no atom moved and the spins started along c. All the others leave it out.", "The gap in r²SCAN+U may be too narrow, but a U on Mo or W can also open a gap in a crystal that is really a metal.", "The magnetic orders were compared without spin–orbit coupling, which is strong on W, and can change which is lowest."], "caution": "Some of these results are doubtful; see the notes after them.", "values": {"magnetic_order": "antiferromagnetic", "kind_of_order_is_decided_in_this_method": true, "net_moment_μB_per_formula_unit": 0.0, "site_moments_μB": {"W1": [1.46, -1.46], "W2": [1.39, -1.39], "O1": [0.03, -0.03]}, "with_spin_orbit": {"sizes_of_spin_moments_μB": {"W": 1.4}}, "without_it_on_the_same_k_points": {"sizes_of_spin_moments_μB": {"W": 1.42}}, "list_of_orders": [{"order": "spins opposed in none of the W1–W1 pairs at 3.34 Å, all of the W1–W2 pairs at 3.64 Å and none at 5.95 Å", "energy_meV_per_magnetic_atom": -22}, {"order": "spins opposed in none of the W1–W1 pairs at 3.34 Å, all of the W1–W2 pairs at 3.64 Å and half at 5.95 Å", "energy_meV_per_magnetic_atom": -21}, {"order": "spins opposed in none of the W1–W1 pairs at 3.34 Å, all of the W1–W2 pairs at 3.64 Å and all at 5.95 Å", "energy_meV_per_magnetic_atom": -21}, {"order": "the ground state's order (spins opposed in half of the W1–W1 pairs at 3.34 Å, 3/4 of the W1–W2 pairs at 3.64 Å and 1/4 at 5.95 Å)", "energy_meV_per_magnetic_atom": -21}, {"order": "spins opposed in all of the W1–W1 pairs at 3.34 Å, half of the W1–W2 pairs at 3.64 Å and half at 5.95 Å", "energy_meV_per_magnetic_atom": -19.3}, {"order": "parallel spins", "energy_meV_per_magnetic_atom": 0}]}, "structure": {"cell": {"a": 14.974, "b": 6.677, "c": 7.158}, "sites": [["Ca", "4c", 0.2173, 0.25, 0.0948], ["W", "4a", 0, 0, 0], ["W", "4c", 0.1232, 0.25, 0.6316], ["P", "4c", 0.309, 0.25, 0.593], ["P", "4c", 0.4252, 0.25, 0.1218], ["O", "4c", 0.0659, 0.25, 0.8898], ["O", "4c", 0.2389, 0.25, 0.4324], ["O", "4c", 0.2499, 0.25, 0.7704], ["O", "4c", 0.4783, 0.25, 0.3115], ["O", "4c", 0.4901, 0.25, 0.9621], ["O", "8d", 0.1343, 0.5588, 0.0905], ["O", "8d", 0.1381, 0.5687, 0.6206]], "relaxed_in": "r²SCAN+U (U = 3 eV on W)", "starting_structure": "a calculated one from the Materials Project"}, "ground_state": {"method": "r²SCAN+U", "program": "dft", "energy_above_hull_meV_per_atom": 60}, "notes_on_the_results": {"notes": ["By their coarse meshes of k-points, the list's energies can be several meV off.", "The lowest calculated mixture of competing phases rests on the fitted energy of W, with which that metal's compounds are usually off by 0.1 eV for each of its atoms, and seldom by over 0.3. Alloys and other metal-rich compounds of W are left out in r²SCAN+U, and one of them might lower the mixture.", "Spins are opposed in half of the W1–W1 pairs at 3.34 Å and in 3/4 of the W1–W2 pairs at 3.63 Å. The spins form (012) layers 1.6 Å apart, two up and two down.", "This is the lowest state found from 32 collinear starts. The list's distances and energies, per W, are from rougher runs with fewer k-points, on the structure relaxed from parallel spins. With the two compared states relaxed and with the full k-points, this state lies 25 meV per W below parallel spins. The order that is lowest in the list has no final run to set against this one, so the pattern of the opposed spins is in doubt. In rougher runs, whose k-points may differ, another magnetic order lies only 1.2 meV per W above the one that is given, and has a gap in r²SCAN+U that is about 0.3 eV narrower. The list leaves out further states, from −20 up.", "By our own fit to the orders' energies, the couplings compete. So a non-collinear order, which this search leaves out, may be lower on the undistorted crystal, although this order's distortion can make up for that.", "In its magnetic order, a distortion strains the crystal by up to 0.2% and shifts atoms by up to 0.05 Å, which is averaged out in the structure that is given.", "A U works against bonds between atoms of Mo or W, and favours moments in their place. In our tests the U stretched the Mo–Mo pairs of four halides 0.6 to 0.7 Å beyond their measured lengths, which r²SCAN alone missed by 0.2 to 0.3. It stretched two other crystals' by 0.2, and left several as they were. In this crystal, atoms of Mo or W have moments, and their polyhedra share edges or faces. Not all such neighbours really bond. But if these do, their moments, their couplings and the gap may be false, and a form with shorter bonds may be more stable. An oxide may also seem much more stable than it is: of 36 with such moments, the U lowered the energy above the hull in 28, and by over 100 meV per atom in 11."]}}